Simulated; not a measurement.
{"material": "amorphous Ti₃₃Bi₃₁Ta₂₄La₁₂ oxide", "family": "optical oxide films and glasses", "design": {"base": "Ti", "second": "Ta", "second_percent": 24, "third": "Bi", "third_percent": 31, "fourth": "La", "fourth_percent": 12}, "nominal_atomic_percent": {"Bi": 10.67, "La": 4.13, "O": 65.58, "Ta": 8.26, "Ti": 11.36}, "method": "One cell of this glass, which learned potentials quenched from the melt and DFT then relaxed. One cell's values scatter about the glass's. Springs kept the hot anions from pairing. So fast a quench leaves more disorder than a real glass has, and the composition may really crystallise or unmix. VASP then calculated the cells in r²SCAN+rVV10 at one k-point, without spin. A cell counts as relaxed if no force is over 0.15 eV/Å. A learned potential proposes how the ions follow a strain or a field, and directions in which it slides are pinned. That can leave one cell's modulus a fifth too high. The moduli are Voigt's averages, an upper bound. Neighbours are counted within 1.32 times the cation's usual distance to its three nearest anions, and their means are over the cations. The mean bond length averages each kind of bond's median. The formation energy is from the elements' crystals and molecules, whose runs had their own cutoff and k-meshes, with no correction. ε∞ and the Born charges are plain r²SCAN's. ε∞ and the Born charges are from our DFT code, by perturbation theory on a 3×3×3 mesh, and the ions' part of κ from its r²SCAN+rVV10 forces at one k-point. For the charges and the ions' part, our DFT code first relaxed each cell's atoms and volume again, in r²SCAN+rVV10. ε∞, the other values and any relaxed structure shown are of the cells as VASP had relaxed them. The spectrum is VASP's r²SCAN+U, with a U of 3 eV on La's 4f shell, in Dudarev's form. It is of independent electrons on a 2×2×2 mesh, with the empty bands raised by HSE06's shift from r²SCAN+U's levels. Tauc's line is fitted where α is 30,000 to 200,000 per cm, and no gap is given where it ends well below the cells' lowest transitions. The index is at 633 nm, from our DFT code's ε∞, with that spectrum's dispersion.", "check_against_measurements": {"summary": "Against measurements on dense films and bulk glasses of oxides and oxynitrides, this method's mean error, and its root-mean-square error in a change, were: density 1% low and 5% (45 cases); Young's modulus 18% low and 21% (29 cases); index 1% high and 3% (34 cases); dielectric constant κ 3% low and 37% (76 cases); Tauc gap 13% low and 23% (31 cases, and 1 with no value). Over amorphous materials of all sorts, they were 1% high and 2% for 50 bond lengths, and 1% high and 13% for 53 coordination numbers. No formation energy or thermal conductivity was compared. Those cases had ε∞, the Born charges and the forces from VASP, so the index and κ with our DFT code's haven't been compared with measurements. Those cases had no U on La, so the Tauc gap and the index with it haven't been compared with measurements.", "properties": {"density": {"bar": "met", "least_change_taken_as_resolved": "12%"}, "Young's modulus": {"bar": "missed, with an error in a change of 21% (23% among films), against a bar of 11% and 64% for predicting no change", "least_change_taken_as_resolved": "26%"}, "refractive index": {"bar": "missed, with an error in a change of 4.1% among films, against a bar of 3.5% and 19% for predicting no change", "least_change_taken_as_resolved": "7%"}, "dielectric constant κ": {"bar": "missed, with an error in a change of 37% (45% among films), against a bar of 15% and 90% for predicting no change", "least_change_taken_as_resolved": "57%"}, "Tauc gap": {"bar": "missed, with an error in a change of 23%, against a bar of 9% and 39% for predicting no change", "least_change_taken_as_resolved": "26%"}, "mean bond length": {"bar": "missed, with an error in a change of 2.7% among films, against a bar of 2% and 22% for predicting no change", "least_change_taken_as_resolved": "4%"}, "mean coordination number": {"bar": "missed, with an error in a change of 13% (15% among films), against a bar of 10% and 69% for predicting no change", "least_change_taken_as_resolved": "17%"}}}, "atoms_in_the_cell": {"Bi": 10, "La": 4, "O": 63, "Ta": 8, "Ti": 11}, "density_g_per_cm3": 7.129, "youngs_modulus_gpa": 88.337, "mean_coordination": 5.879, "mean_bond_length_angstrom": 2.162, "formation_energy_ev_per_atom": -2.803, "static_dielectric_constant": 32.628, "refractive_index": 2.32, "tauc_gap_ev": 3.95, "bulk_modulus_gpa": 72.547, "shear_modulus_gpa": 34.053, "electronic_dielectric_constant": 5.101, "hse06_gap_between_levels_at_gamma_ev": 3.96, "failures": [], "structure_from_the_learned_potential": {"cubic_cell_side_angstrom": 11.069, "positions_angstrom": {"Bi": [[11.003, 1.863, 3.263], [7.207, 7.681, 4.63], [1.291, 1.348, 0.237], [8.675, 0.478, 5.962], [1.571, 4.484, 5.113], [5.885, 5.669, 11.003], [5.452, 10.922, 3.342], [2.941, 7.837, 6.396], [7.534, 8.735, 8.719], [10.835, 6.812, 8.362]], "La": [[9.465, 4.022, 11.008], [5.475, 1.72, 0.225], [2.445, 0.836, 6.238], [1.144, 8.189, 0.957]], "O": [[2.95, 8.728, 2.464], [8.355, 8.983, 0.02], [10.861, 4.415, 9.038], [3.633, 10.833, 4.268], [9.546, 6.295, 6.695], [1.329, 6.716, 7.04], [6.484, 5.213, 5.932], [2.768, 6.264, 1.448], [6.337, 1.543, 9.057], [4.89, 5.53, 2.945], [5.191, 8.231, 3.866], [6.978, 3.678, 10.382], [1.057, 2.28, 4.956], [4.092, 6.245, 7.199], [10.032, 3.52, 6.451], [7.515, 6.312, 2.664], [10.407, 0.764, 7.204], [1.609, 10.446, 7.993], [2.844, 6.756, 4.541], [3.709, 3.665, 0.876], [3.031, 4.497, 9.576], [5.412, 1.312, 6.198], [8.003, 8.854, 2.745], [7.464, 2.897, 6.653], [0.195, 5.061, 3.543], [5.966, 7.764, 0.864], [3.391, 8.748, 10.46], [6.535, 7.721, 6.92], [8.603, 9.532, 5.213], [0.851, 3.753, 0.609], [4.701, 1.738, 2.558], [6.264, 3.735, 1.651], [9.656, 7.422, 4.183], [10.166, 1.468, 0.654], [7.465, 0.727, 0.937], [0.498, 8.827, 3.19], [7.965, 6.094, 0.024], [5.976, 9.916, 9.717], [0.988, 10.21, 10.432], [5.987, 6.931, 9.277], [9.965, 0.199, 4.112], [3.818, 1.842, 8.227], [9.266, 10.942, 9.603], [3.78, 3.495, 6.045], [10.309, 8.992, 8.158], [6.02, 3.401, 4.118], [2.756, 3.792, 3.505], [7.104, 10.503, 7.349], [8.538, 4.873, 4.488], [1.614, 3.154, 7.434], [10.021, 10.047, 1.702], [5.392, 4.001, 7.962], [1.472, 10.06, 5.242], [4.073, 10.252, 7.886], [1.37, 0.43, 2.58], [3.424, 0.493, 10.4], [1.055, 6.368, 10.539], [9.014, 2.664, 8.954], [5.034, 10.44, 1.329], [8.932, 4.174, 2.186], [0.502, 1.548, 9.329], [9.929, 6.953, 1.567], [7.746, 5.036, 8.165]], "Ta": [[9.001, 10.979, 0.383], [9.739, 9.322, 3.526], [8.583, 4.762, 6.39], [2.162, 5.0, 0.137], [10.881, 2.833, 8.086], [5.519, 0.362, 7.843], [5.681, 3.369, 5.968], [4.366, 3.664, 2.647]], "Ti": [[2.766, 10.22, 9.478], [3.886, 7.15, 3.113], [8.161, 7.58, 1.158], [7.29, 3.219, 8.692], [7.292, 4.519, 2.919], [10.906, 10.59, 8.637], [5.84, 6.147, 7.578], [9.763, 5.886, 3.174], [5.094, 9.139, 0.085], [2.016, 10.028, 3.565], [3.437, 3.538, 8.022]]}}, "structure_relaxed_by_dft": {"cubic_cell_side_angstrom": 10.944, "positions_angstrom": {"Bi": [[10.779, 2.059, 3.05], [7.42, 7.709, 4.663], [1.453, 1.293, 0.169], [8.498, 0.461, 5.857], [1.598, 4.375, 5.145], [5.767, 5.715, 0.036], [5.479, 10.582, 3.559], [3.168, 7.783, 5.986], [7.286, 8.502, 8.899], [0.002, 6.909, 7.933]], "La": [[9.441, 4.696, 10.768], [5.548, 1.58, 0.344], [2.212, 0.745, 6.192], [1.072, 8.01, 0.746]], "O": [[3.107, 8.979, 1.867], [7.92, 9.057, 0.169], [10.732, 4.554, 8.679], [3.468, 10.417, 4.398], [9.401, 6.312, 6.592], [1.236, 7.012, 6.276], [6.428, 5.091, 5.918], [2.871, 6.186, 1.328], [6.274, 1.56, 9.025], [5.122, 5.46, 2.838], [5.276, 8.291, 3.743], [6.969, 3.819, 10.369], [1.097, 2.261, 4.799], [3.907, 6.035, 6.943], [9.92, 3.479, 6.297], [7.517, 6.472, 2.666], [10.182, 0.804, 7.136], [1.375, 10.079, 7.74], [3.009, 6.832, 4.086], [3.715, 3.474, 0.884], [2.931, 4.419, 9.483], [5.422, 1.22, 6.246], [7.953, 9.039, 3.0], [7.46, 2.857, 6.692], [0.191, 4.825, 3.509], [5.228, 7.692, 0.989], [3.06, 8.367, 10.023], [6.253, 7.649, 6.849], [9.01, 9.376, 5.413], [0.842, 3.531, 0.724], [4.521, 1.59, 2.754], [6.246, 3.524, 1.737], [9.699, 7.4, 3.994], [10.366, 1.104, 0.902], [7.582, 0.899, 1.146], [0.859, 8.558, 3.007], [7.771, 6.489, 0.063], [5.705, 9.843, 9.556], [0.926, 10.066, 10.221], [5.708, 6.797, 9.176], [9.585, 0.353, 3.691], [3.688, 1.675, 8.345], [9.111, 10.922, 9.675], [3.695, 3.269, 6.027], [9.916, 8.866, 8.28], [5.95, 3.351, 4.15], [2.815, 3.946, 3.48], [7.044, 10.324, 7.292], [8.414, 4.865, 4.415], [1.576, 3.04, 7.345], [9.921, 9.361, 1.64], [5.296, 3.874, 7.915], [0.79, 10.203, 4.699], [3.87, 10.101, 7.633], [1.474, 0.579, 2.429], [3.534, 10.897, 10.459], [0.816, 5.992, 10.57], [8.978, 2.759, 9.036], [5.324, 10.389, 1.466], [8.755, 4.29, 2.062], [0.493, 1.48, 9.165], [9.924, 6.682, 1.442], [7.661, 5.049, 8.134]], "Ta": [[8.942, 10.789, 0.565], [10.109, 9.343, 3.719], [8.44, 4.721, 6.354], [2.16, 4.803, 0.225], [10.668, 2.819, 7.995], [5.461, 0.17, 7.973], [5.611, 3.161, 6.004], [4.38, 3.465, 2.684]], "Ti": [[2.65, 9.887, 9.195], [4.175, 7.091, 2.749], [8.345, 7.803, 1.457], [7.218, 3.214, 8.738], [7.094, 4.604, 2.924], [10.658, 10.477, 8.599], [5.662, 6.067, 7.442], [9.702, 5.725, 3.115], [4.39, 9.198, 0.44], [2.038, 10.026, 3.279], [3.369, 3.365, 8.003]]}}, "run_times": ["r²SCAN response to a field in our DFT code, 8 runs (96 to 102 atoms): 37 to 52 s each on one H100.", "r²SCAN+rVV10 relaxation in our DFT code, 4 runs (96 to 102 atoms): 82 to 164 s each on 8 vCPUs (AMD EPYC).", "r²SCAN+rVV10 force constants in our DFT code, along moves proposed by the learned potential PET-MAD-S 1.6, 4 runs (96 to 102 atoms): 156 to 355 s each on 8 vCPUs (AMD EPYC, Intel Xeon)."]}